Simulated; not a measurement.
{"formula": "Rb2CaSn2Se4", "space_group": "C2/m", "property": "Bader charges", "method": {"name": "r²SCAN+rVV10, with Bader's analysis of the density", "program": "our DFT code", "known_error": "In our tests on over 100 crystals, our DFT code's and VASP's mean charges of an element differed by 0.01 e in the median, and by about 0.3 e at most, in perchlorates, where our DFT code's match a calculation with all the electrons."}, "notes": ["Sites are numbered by element in the order of the structure's list, and are given only where an element's atoms differ by 0.05 e or more.", "A Bader charge is not an oxidation state: in a salt it's usually smaller, and in an alloy it also counts how the atoms share the space.", "Our own script averages the atoms' charges, and gives any maximum of the density on a bond between two like atoms of a non-metal or metalloid to those atoms.", "The values leave out spin–orbit coupling."], "caution": "The crystal's structure or ground state is in some doubt; see the notes after the results.", "values": {"mean_charges_e": {"Rb": 0.8, "Ca": 1.5, "Sn": 0.71, "Se": -1.13}, "charges_of_unlike_sites_e": {"Se1": -1.06, "Se2": -1.2}, "mean_basin_volumes_Å3": {"Rb": 28.5, "Ca": 14.1, "Sn": 25.4, "Se": 39.8}}, "structure": {"cell": {"a": 17.512, "b": 4.166, "c": 8.73, "beta": 118.1}, "sites": [["Rb", "4i", 0.1149, 0, 0.545], ["Ca", "2a", 0, 0, 0], ["Sn", "4i", 0.3036, 0, 0.9471], ["Se", "4i", 0.1858, 0, 0.2506], ["Se", "4i", 0.462, 0, 0.2039]], "relaxed_in": "r²SCAN+rVV10", "starting_structure": "a calculated one from the Alexandria database"}, "ground_state": {"method": "r²SCAN+rVV10", "program": "our DFT code", "energy_above_hull_meV_per_atom": 17, "magnetic_order": "none"}, "notes_on_the_results": {"notes": ["The remaining notes are on the crystal's structure and ground state.", "At its size, the gap in r²SCAN+rVV10 is typically 20 to 40% too narrow, by our tests, and can be under half the real one."]}, "run_times": {"this_property": ["Our DFT code, r²SCAN+rVV10 single point with Bader charges (9 atoms, 135 k-points): 46 s on 4 vCPUs (Intel Xeon)."]}}